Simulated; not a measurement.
{"series": "Core levels after adsorption of AlCl3 on monoclinic ZrO₂(-111)", "what_changes": "how the surface is ended", "about": "These values are gathered from the members' own records, and the series may have further members that aren't given here. A pair of members is compared in the methods that have both. The methods disagree on it if two put it in opposite orders, each by more than any stated margin, and it's otherwise too close to tell if one is within that margin. Signs are counted likewise. A percentage is null where the mean size is within the margin. Agreement between methods doesn't show that they're right.", "quantities": [{"quantity": "Al 2p3/2 binding energy from the clean face's vacuum level, in eV", "methods_and_checks": ["Plane-wave PAW DFT in VASP 6.6.1, as the difference of total energies with and without a core hole, corrected on a surface for the hole's periodic images. Each functional takes the same structure, which r²SCAN+rVV10 in our DFT code relaxed, mostly from a learned potential's proposal. Each element's binding energies are tied to one measured line, so the functionals' agreement on their size shows little, and it's their changes between members that test them. The runs have a frozen core, and on our test molecules r²SCAN's 2p shifts of Al, Si, P and S were on average 6 to 7% larger than all-electron PySCF's, by up to 0.6 eV, and some metals' were off by as large a share or more. A small shift whose initial- and final-state parts nearly cancel can be off by a larger one. A member with unlike atoms of an element gives the sort that its note names. Unless the quantity names an element, that atom can be of another element from one member to the next, as the one that binds comes first. Outside metals each face has its own zero, its vacuum level, so a change of binding energy between faces includes that of their potentials, and spectra wouldn't show it as it stands. Members can differ in their site and coverage, and their own records have the known errors."], "members": [{"member": "bare monoclinic ZrO₂(-111)", "note": "2p3/2 of Al in AlCl3, bonded to 3 Cl, and to O of the surface; its sort is unchecked against measurements", "r²SCAN": 79.73, "HSE06": 79.71, "PBEsol": 79.51}, {"member": "hydroxylated monoclinic ZrO₂(-111), with 4.5 bridging OH per nm²", "note": "2p3/2 of Al in AlCl3, bonded to 3 Cl, and to 2 O of the surface; its sort is unchecked against measurements", "r²SCAN": 79.29, "HSE06": 79.27, "PBEsol": 79.03}], "agreement": {"margin": 0.1, "all methods": {"on_each_member's_sign": {"agree": 2, "disagree": 0}, "on_each_pair's_order": {"agree": 1, "disagree": 0}}, "HSE06 against r²SCAN": {"on_each_member's_sign": {"agree": 2, "disagree": 0}, "on_each_pair's_order": {"agree": 1, "disagree": 0}, "mean_difference": -0.02, "mean_absolute_difference_as_percent_of_the_mean_size": 0.0, "mean_absolute_difference_in_changes_between_members_as_percent_of_their_mean_size": 0.0}, "PBEsol against r²SCAN": {"on_each_member's_sign": {"agree": 2, "disagree": 0}, "on_each_pair's_order": {"agree": 1, "disagree": 0}, "mean_difference": -0.24, "mean_absolute_difference_as_percent_of_the_mean_size": 0.3, "mean_absolute_difference_in_changes_between_members_as_percent_of_their_mean_size": 9.1}}}, {"quantity": "shift from free AlCl3's Al bonded to 3 Cl, in eV", "methods_and_checks": ["Plane-wave PAW DFT in VASP 6.6.1, as the difference of total energies with and without a core hole, corrected on a surface for the hole's periodic images. Each functional takes the same structure, which r²SCAN+rVV10 in our DFT code relaxed, mostly from a learned potential's proposal. Each element's binding energies are tied to one measured line, so the functionals' agreement on their size shows little, and it's their changes between members that test them. The runs have a frozen core, and on our test molecules r²SCAN's 2p shifts of Al, Si, P and S were on average 6 to 7% larger than all-electron PySCF's, by up to 0.6 eV, and some metals' were off by as large a share or more. A small shift whose initial- and final-state parts nearly cancel can be off by a larger one. A member with unlike atoms of an element gives the sort that its note names. Unless the quantity names an element, that atom can be of another element from one member to the next, as the one that binds comes first. Outside metals each face has its own zero, its vacuum level, so a change of binding energy between faces includes that of their potentials, and spectra wouldn't show it as it stands. Members can differ in their site and coverage, and their own records have the known errors."], "members": [{"member": "bare monoclinic ZrO₂(-111)", "note": "2p3/2 of Al in AlCl3, bonded to 3 Cl, and to O of the surface; counted from free AlCl3's Al bonded to 3 Cl; its sort is unchecked against measurements", "r²SCAN": -2.91, "HSE06": -2.93, "PBEsol": -2.9}, {"member": "hydroxylated monoclinic ZrO₂(-111), with 4.5 bridging OH per nm²", "note": "2p3/2 of Al in AlCl3, bonded to 3 Cl, and to 2 O of the surface; counted from free AlCl3's Al bonded to 3 Cl; its sort is unchecked against measurements", "r²SCAN": -3.35, "HSE06": -3.37, "PBEsol": -3.38}], "agreement": {"margin": 0.1, "all methods": {"on_each_member's_sign": {"agree": 2, "disagree": 0}, "on_each_pair's_order": {"agree": 1, "disagree": 0}}, "HSE06 against r²SCAN": {"on_each_member's_sign": {"agree": 2, "disagree": 0}, "on_each_pair's_order": {"agree": 1, "disagree": 0}, "mean_difference": -0.02, "mean_absolute_difference_as_percent_of_the_mean_size": 0.6, "mean_absolute_difference_in_changes_between_members_as_percent_of_their_mean_size": 0.0}, "PBEsol against r²SCAN": {"on_each_member's_sign": {"agree": 2, "disagree": 0}, "on_each_pair's_order": {"agree": 1, "disagree": 0}, "mean_difference": -0.01, "mean_absolute_difference_as_percent_of_the_mean_size": 0.6, "mean_absolute_difference_in_changes_between_members_as_percent_of_their_mean_size": 9.1}}}, {"quantity": "Cl 2p3/2 binding energy from the clean face's vacuum level, in eV", "methods_and_checks": ["Plane-wave PAW DFT in VASP 6.6.1, as the difference of total energies with and without a core hole, corrected on a surface for the hole's periodic images. Each functional takes the same structure, which r²SCAN+rVV10 in our DFT code relaxed, mostly from a learned potential's proposal. Each element's binding energies are tied to one measured line, so the functionals' agreement on their size shows little, and it's their changes between members that test them. The runs have a frozen core, and on our test molecules r²SCAN's 2p shifts of Al, Si, P and S were on average 6 to 7% larger than all-electron PySCF's, by up to 0.6 eV, and some metals' were off by as large a share or more. A small shift whose initial- and final-state parts nearly cancel can be off by a larger one. A member with unlike atoms of an element gives the sort that its note names. Unless the quantity names an element, that atom can be of another element from one member to the next, as the one that binds comes first. Outside metals each face has its own zero, its vacuum level, so a change of binding energy between faces includes that of their potentials, and spectra wouldn't show it as it stands. Members can differ in their site and coverage, and their own records have the known errors."], "members": [{"member": "bare monoclinic ZrO₂(-111)", "note": "2p3/2 of Cl in AlCl3, bonded to Al, and to Zr of the surface; its sort is unchecked against measurements", "r²SCAN": 204.35, "HSE06": 204.37, "PBEsol": 204.36}, {"member": "hydroxylated monoclinic ZrO₂(-111), with 4.5 bridging OH per nm²", "note": "2p3/2 of Cl in AlCl3, bonded to Al, and to Zr of the surface; the mean of 1 at 203.52 and 1 at 203.87 in r²SCAN; its sort is unchecked against measurements", "r²SCAN": 203.69, "HSE06": 203.7, "PBEsol": 203.71}], "agreement": {"margin": 0.1, "all methods": {"on_each_member's_sign": {"agree": 2, "disagree": 0}, "on_each_pair's_order": {"agree": 1, "disagree": 0}}, "HSE06 against r²SCAN": {"on_each_member's_sign": {"agree": 2, "disagree": 0}, "on_each_pair's_order": {"agree": 1, "disagree": 0}, "mean_difference": 0.015, "mean_absolute_difference_as_percent_of_the_mean_size": 0.0, "mean_absolute_difference_in_changes_between_members_as_percent_of_their_mean_size": 1.5}, "PBEsol against r²SCAN": {"on_each_member's_sign": {"agree": 2, "disagree": 0}, "on_each_pair's_order": {"agree": 1, "disagree": 0}, "mean_difference": 0.015, "mean_absolute_difference_as_percent_of_the_mean_size": 0.0, "mean_absolute_difference_in_changes_between_members_as_percent_of_their_mean_size": 1.5}}}, {"quantity": "shift from free AlCl3's Cl bonded to Al, in eV", "methods_and_checks": ["Plane-wave PAW DFT in VASP 6.6.1, as the difference of total energies with and without a core hole, corrected on a surface for the hole's periodic images. Each functional takes the same structure, which r²SCAN+rVV10 in our DFT code relaxed, mostly from a learned potential's proposal. Each element's binding energies are tied to one measured line, so the functionals' agreement on their size shows little, and it's their changes between members that test them. The runs have a frozen core, and on our test molecules r²SCAN's 2p shifts of Al, Si, P and S were on average 6 to 7% larger than all-electron PySCF's, by up to 0.6 eV, and some metals' were off by as large a share or more. A small shift whose initial- and final-state parts nearly cancel can be off by a larger one. A member with unlike atoms of an element gives the sort that its note names. Unless the quantity names an element, that atom can be of another element from one member to the next, as the one that binds comes first. Outside metals each face has its own zero, its vacuum level, so a change of binding energy between faces includes that of their potentials, and spectra wouldn't show it as it stands. Members can differ in their site and coverage, and their own records have the known errors."], "members": [{"member": "bare monoclinic ZrO₂(-111)", "note": "2p3/2 of Cl in AlCl3, bonded to Al, and to Zr of the surface; counted from free AlCl3's Cl bonded to Al; its sort is unchecked against measurements", "r²SCAN": -2.08, "HSE06": -2.06, "PBEsol": -2.08}, {"member": "hydroxylated monoclinic ZrO₂(-111), with 4.5 bridging OH per nm²", "note": "2p3/2 of Cl in AlCl3, bonded to Al, and to Zr of the surface; the mean of 1 at -2.91 and 1 at -2.56 in r²SCAN; counted from free AlCl3's Cl bonded to Al; its sort is unchecked against measurements", "r²SCAN": -2.74, "HSE06": -2.73, "PBEsol": -2.73}], "agreement": {"margin": 0.1, "all methods": {"on_each_member's_sign": {"agree": 2, "disagree": 0}, "on_each_pair's_order": {"agree": 1, "disagree": 0}}, "HSE06 against r²SCAN": {"on_each_member's_sign": {"agree": 2, "disagree": 0}, "on_each_pair's_order": {"agree": 1, "disagree": 0}, "mean_difference": 0.015, "mean_absolute_difference_as_percent_of_the_mean_size": 0.6, "mean_absolute_difference_in_changes_between_members_as_percent_of_their_mean_size": 1.5}, "PBEsol against r²SCAN": {"on_each_member's_sign": {"agree": 2, "disagree": 0}, "on_each_pair's_order": {"agree": 1, "disagree": 0}, "mean_difference": 0.005, "mean_absolute_difference_as_percent_of_the_mean_size": 0.2, "mean_absolute_difference_in_changes_between_members_as_percent_of_their_mean_size": 1.5}}}, {"quantity": "shift from the substrate's own line, of a surface atom that the species has changed, in eV", "methods_and_checks": ["Plane-wave PAW DFT in VASP 6.6.1, as the difference of total energies with and without a core hole, corrected on a surface for the hole's periodic images. Each functional takes the same structure, which r²SCAN+rVV10 in our DFT code relaxed, mostly from a learned potential's proposal. Each element's binding energies are tied to one measured line, so the functionals' agreement on their size shows little, and it's their changes between members that test them. The runs have a frozen core, and on our test molecules r²SCAN's 2p shifts of Al, Si, P and S were on average 6 to 7% larger than all-electron PySCF's, by up to 0.6 eV, and some metals' were off by as large a share or more. A small shift whose initial- and final-state parts nearly cancel can be off by a larger one. A member with unlike atoms of an element gives the sort that its note names. Unless the quantity names an element, that atom can be of another element from one member to the next, as the one that binds comes first. Outside metals each face has its own zero, its vacuum level, so a change of binding energy between faces includes that of their potentials, and spectra wouldn't show it as it stands. Members can differ in their site and coverage, and their own records have the known errors."], "members": [{"member": "bare monoclinic ZrO₂(-111)", "note": "3d5/2 of surface Zr bonded to 6 O, and to Cl of the species; its sort is unchecked against measurements", "r²SCAN": 0.15, "HSE06": 0.16, "PBEsol": 0.12}, {"member": "hydroxylated monoclinic ZrO₂(-111), with 4.5 bridging OH per nm²", "note": "3d5/2 of surface Zr bonded to 6 O, and to Cl of the species; its sort is unchecked against measurements", "r²SCAN": 0.05, "HSE06": 0.05, "PBEsol": 0.05}], "agreement": {"margin": 0.1, "all methods": {"on_each_member's_sign": {"agree": 1, "disagree": 0, "too_close_to_tell": 1}, "on_each_pair's_order": {"agree": 0, "disagree": 0, "too_close_to_tell": 1}}, "HSE06 against r²SCAN": {"on_each_member's_sign": {"agree": 1, "disagree": 0, "too_close_to_tell": 1}, "on_each_pair's_order": {"agree": 0, "disagree": 0, "too_close_to_tell": 1}, "mean_difference": 0.005, "mean_absolute_difference_as_percent_of_the_mean_size": null, "mean_absolute_difference_in_changes_between_members_as_percent_of_their_mean_size": null}, "PBEsol against r²SCAN": {"on_each_member's_sign": {"agree": 1, "disagree": 0, "too_close_to_tell": 1}, "on_each_pair's_order": {"agree": 0, "disagree": 0, "too_close_to_tell": 1}, "mean_difference": -0.015, "mean_absolute_difference_as_percent_of_the_mean_size": null, "mean_absolute_difference_in_changes_between_members_as_percent_of_their_mean_size": null}}}]}